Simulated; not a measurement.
{"formula": "Ba8RhAu2", "space_group": "C2/m", "property": "Bader charges", "method": {"name": "r²SCAN+rVV10, with Bader's analysis of the density", "program": "our DFT code", "known_error": "In our tests on over 100 crystals, our DFT code's and VASP's mean charges of an element differed by 0.01 e in the median, and by about 0.3 e at most, in perchlorates, where our DFT code's match a calculation with all the electrons."}, "notes": ["Sites are numbered by element in the order of the structure's list, and are given only where an element's atoms differ by 0.05 e or more.", "A Bader charge is not an oxidation state: in a salt it's usually smaller, and in an alloy it also counts how the atoms share the space.", "Our own script averages the atoms' charges, and gives any maximum of the density on a bond between two like atoms of a non-metal or metalloid to those atoms.", "Electrons between the atoms, as in an electride, count as an atom's unless the density has a maximum there.", "The values leave out spin–orbit coupling."], "structure": {"cell": {"a": 15.105, "b": 9.163, "c": 7.84, "beta": 91.37}, "sites": [["Ba", "4i", 0.1201, 0, 0.3085], ["Ba", "4i", 0.3701, 0, 0.6585], ["Ba", "8j", 0.1185, 0.237, 0.8412], ["Rh", "2a", 0, 0, 0], ["Au", "4i", 0.2596, 0, 0.9977]], "relaxed_in": "r²SCAN+rVV10", "starting_structure": "a calculated one from the Alexandria database"}, "values": {"mean_charges_e": {"Ba": 0.62, "Rh": -1.87, "Au": -1.55}, "charges_of_unlike_sites_e": {"Ba1": 0.64, "Ba2": 0.15, "Ba3": 0.85}, "mean_basin_volumes_Å3": {"Ba": 50.8, "Rh": 41.9, "Au": 46.9}}, "ground_state": {"method": "r²SCAN+rVV10", "program": "our DFT code", "energy_above_hull_meV_per_atom": 42, "magnetic_order": "none"}, "notes_on_the_results": {"notes": ["The remaining notes are on the crystal's structure and ground state.", "Another structure of this formula, one from Alexandria in space group C2/m too but with its atoms arranged differently, lies 14 meV per atom below the crystal."]}, "run_times": {"this_property": ["Our DFT code, r²SCAN+rVV10 single point with Bader charges (11 atoms, 192 k-points): 34 s on 16 vCPUs (Intel Xeon)."]}}